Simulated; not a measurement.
{"formula": "Li5FeF8", "space_group": "Cmmm", "property": "relaxed structure and formation energy", "method": {"name": "r²SCAN+U (U = 2.5 eV on Fe)", "program": "dft", "known_error": "On oxides and halides with a U in our tests, it missed measured formation enthalpies by 0.03 eV per atom and volumes by 1% on average. Its competing phases and elements may have used any of our builds. Put on one zero, their energies agreed within 0.13 meV per atom in nine of ten, but about one magnetic run in fifty ended in another state."}, "notes": ["A learned potential took the relaxation's first steps, and DFT finished it. No distortion of lower symmetry was looked for, except any that an order of spins or orbitals brings, so the crystal may be unstable against one.", "The hull is built from a list of measured and predicted phases of these elements, in the same method. Most of those were relaxed by a learned potential and then loosely by DFT, which in a few left the potential's cell as it was.", "The energies of the metals with a U, and of O₂, F₂ and Cl₂, each have a shift that is fitted to measured formation enthalpies.", "In our tests on fluorides of Cr and Co, the method favoured the metal's higher valence by about 0.2 eV per metal atom, which bears on the energy above the hull.", "A label such as Li1 counts that element's sites, in the structure's order.", "The formation energy is relative to bcc Li, Fe's fitted energy and F₂'s fitted energy.", "Our list of phases has no other structure of this formula, so none was compared.", "The relaxed crystal is itself among the listed phases, one from the Materials Project.", "Its gap is called direct or indirect in the zone of the magnetic cell, which is twice as large as the crystal's primitive cell and folds its bands.", "In our tests on five chlorides and bromides, the gap in r²SCAN with a U was up to 1.5 eV too narrow. We have tested no fluoride, whose gap may be several eV too narrow.", "r²SCAN+U can choose the wrong magnetic order, or give one to a crystal that really has none."], "caution": "Some of these results are doubtful; see the notes after them.", "values": {"formation_energy_eV_per_atom": -2.986, "energy_above_hull_meV_per_atom": 47, "band_gap_eV": 3.8, "gap_is_direct": true, "least_direct_gap_eV": 3.8, "density_g_per_cm3": 2.91, "volume_Å3_per_atom": 9.88, "magnetic_order": "antiferromagnetic", "kind_of_order_is_decided_in_this_method": false, "net_moment_μB_per_formula_unit": 0.0, "dimensions_of_bonding": 3, "is_polar": false, "nearest_neighbours_Å": {"Li–F": 1.92, "Fe–F": 1.93}, "neighbours": {"Li1": "6 F (2 at 1.92 and 4 at 2.00 Å) [LiF₆ octahedron, angles 81 to 99°]", "Li2": "6 F (2 at 1.95, 2 at 2.07 and 2 at 2.17 Å) [LiF₆ octahedron, uneven bonds, angles 80 to 100°]", "Fe": "6 F (4 at 1.93 and 2 at 1.94 Å) [FeF₆ octahedron, angles 85 to 95°]", "F1": "5 Li (1 at 1.92 and 4 at 1.95 Å)", "F2": "1 Fe at 1.94 Å and 4 Li at 2.17 Å", "F3": "1 Fe at 1.93 Å and 3 Li (1 at 2.00 and 2 at 2.07 Å)"}, "shortest_distances_of_other_pairs_Å": {"Li–Li": 2.63, "Li–Fe": 2.94}, "lowest_mixture_of_other_formulas": [{"formula": "Li3FeF6", "space_group": "Pna2_1", "share_of_atoms": 0.714, "formation_energy_eV_per_atom": -2.974, "structure_is_from": "the Materials Project"}, {"formula": "LiF", "space_group": "Fm-3m", "share_of_atoms": 0.286, "formation_energy_eV_per_atom": -3.182, "structure_is_from": "the Materials Project"}], "energy_above_that_mixture_meV_per_atom": 47}, "structure": {"cell": {"a": 5.714, "b": 8.236, "c": 5.88}, "sites": [["Li", "2a", 0, 0, 0], ["Li", "8m", 0.25, 0.25, 0.2238], ["Fe", "2d", 0, 0, 0.5], ["F", "4i", 0, 0.2331, 0], ["F", "4j", 0, 0.2353, 0.5], ["F", "8o", 0.2273, 0, 0.258]], "relaxed_in": "r²SCAN+U (U = 2.5 eV on Fe)", "before_relaxation": {"source": "a calculated one from the Materials Project", "space_group": "Cmmm", "cell": {"a": 5.866, "b": 8.407, "c": 6.006}, "sites": [["Li", "2a", 0, 0, 0], ["Li", "8m", 0.25, 0.25, 0.2249], ["Fe", "2d", 0, 0, 0.5], ["F", "4i", 0, 0.2336, 0], ["F", "4j", 0, 0.2327, 0.5], ["F", "8o", 0.224, 0, 0.2608]]}}, "notes_on_the_results": {"notes": ["The lowest orders that were compared lie within 1 meV per magnetic atom of each other, so in this method the crystal would order only below about 10 K, if at all, unless other pairs of spins couple more strongly.", "Through its 6 F, Li1 shares edges with 8 Li and 2 Fe. Through its 6 F, Li2 shares edges with 6 Li and 2 Fe, and corners with 6 Li (Li–F–Li 167 to 174°). Through its 6 F, Fe shares edges with 10 Li.", "The magnetic order is undecided, since the lowest states are too close to rank with confidence.", "The gap depends on the order: in r²SCAN+U and on the same k-points, another state, with a net moment of 5.0 μB per formula unit, has a gap that is 0.16 eV narrower.", "Occupations of the d shells' natural orbitals, out of 1 for each spin, with U = 2.5 eV on Fe: Fe, majority 1.00 × 3, 0.99 × 2 and minority 0.22, 0.21, 0.08 × 3."]}, "run_times": {"relaxation_and_ground_state": ["The learned potential PET-OMat, first guess at the structure, which DFT may not use (14 atoms): 12 s on 4 vCPUs (AMD EPYC).", "r²SCAN+U single point, 9 runs (spin-polarised): from 7 s (14 atoms, 48 k-points, light settings) to 24 s (28 atoms, 32 k-points, light settings) on 4 vCPUs (Intel Xeon), summing to 2.0 min.", "r²SCAN+U single point, 2 runs (spin-polarised): 7 s (14 atoms, 300 k-points) and 15 s (28 atoms, 150 k-points) on 16 vCPUs (Intel Xeon).", "r²SCAN+U relaxation (14 atoms, 60 k-points, spin-polarised, 6 steps): 13 s on 16 vCPUs (Intel Xeon).", "r²SCAN+U single point, 2 runs (14 atoms): 8 s (48 k-points, light settings) and 24 s (60 k-points, spin-polarised) on 4 vCPUs (Intel Xeon).", "r²SCAN+U single point with band energies, 2 runs (28 atoms, 150 k-points, spin-polarised): 21 s (bands at 10 k-points) and 31 s (bands at 79 k-points) on 16 vCPUs (Intel Xeon).", "Together these used 34 vCPU-minutes."]}}